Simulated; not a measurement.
{"series": "H2* → 2 H* on CoSi(100)", "what_changes": "the layer that covers the face", "about": "These values are gathered from the members' own records, and the series may have further members that aren't given here. A pair of members is compared in the methods that have both. The methods disagree on it if two put it in opposite orders, each by more than any stated margin, and it's otherwise too close to tell if one is within that margin. Signs are counted likewise. A percentage is null where the mean size is within the margin. Agreement between methods doesn't show that they're right.", "quantities": [{"quantity": "the top above the free molecule, in eV", "methods_and_checks": ["Plane-wave PAW DFT. rev-vdW-DF2 made the structures and vibrations, from starts that learned potentials proposed, and r²SCAN+rVV10, optB88-vdW and RPBE are single points on those structures. optB88-vdW is close kin to rev-vdW-DF2, so their agreement shows little. RPBE has no dispersion, so it binds large fragments too weakly, to the slab and to each other. A star marks what is adsorbed. Energies are electronic, with no zero-point energy unless they say so. PET-MAD ran with D3 dispersion. A covered cell keeps its whole layer, and no barrier to getting through that is counted. Against 15 barriers of small molecules on Ru, Rh, Ir and NiAl, derived from measurements (three are those of functionals that match molecular beams, one of them RPBE), the mean absolute error was 0.41 eV (46% of the mean size) in rev-vdW-DF2, 0.50 (55%) in r²SCAN+rVV10, 0.35 (39%) in optB88-vdW and 0.16 (18%) in RPBE. On average rev-vdW-DF2 put the 7 from the gas 0.56 eV (77%) too low, the 5 splittings on the surface 0.29 eV (31%) too low and the 3 recombinations 0.28 eV (22%) too high. In rev-vdW-DF2, 29 differences between them of over 0.2 eV (0.87 on average) were 58% off, and 86% had the right sign. So rev-vdW-DF2 missed our pass mark (0.2 eV and 25%, with differences under 50% off and 85% right in sign). RPBE met it. Trends between faces are barely tested. No measured case had a halogen, a precursor or a large ligand, or was on Mo or a silicide. That check is of clean faces. Among spectators only two values were checked, water's binding among O on Ru and CO's barrier to burning among O on Rh (with 0.44 of a layer, against the measured 0.5), and the mean absolute error was 0.18 eV (20% of the mean size) in rev-vdW-DF2, 0.33 (37%) in r²SCAN+rVV10, 0.18 (21%) in optB88-vdW and 0.27 (30%) in RPBE. These are too few for a pass."], "members": [{"member": "none", "rev-vdW-DF2": -0.23, "r²SCAN+rVV10": -0.41, "optB88-vdW": -0.12, "RPBE": 0.03}, {"member": "Cl*, 10 in the cell, or 8.5 a nm²", "note": "Its own record lists doubts.", "rev-vdW-DF2": 0.1, "r²SCAN+rVV10": -0.12, "optB88-vdW": 0.28, "RPBE": 0.42}, {"member": "Si*, 16 in the cell, or 13.7 a nm²", "rev-vdW-DF2": 0.57, "r²SCAN+rVV10": 0.54, "optB88-vdW": 0.63, "RPBE": 0.75}, {"member": "H*, 21 in the cell, or 17.9 a nm²", "note": "Its own record lists doubts.", "rev-vdW-DF2": 0.05, "r²SCAN+rVV10": -0.08, "optB88-vdW": 0.16, "RPBE": 0.35}], "agreement": {"margin": 0.05, "all methods but RPBE": {"on_each_member's_sign": {"agree": 2, "disagree": 2}, "on_each_pair's_order": {"agree": 5, "disagree": 0, "too_close_to_tell": 1}}, "all methods": {"on_each_member's_sign": {"agree": 1, "disagree": 2, "too_close_to_tell": 1}, "on_each_pair's_order": {"agree": 5, "disagree": 0, "too_close_to_tell": 1}}, "r²SCAN+rVV10 against rev-vdW-DF2": {"on_each_member's_sign": {"agree": 2, "disagree": 1, "too_close_to_tell": 1}, "on_each_pair's_order": {"agree": 5, "disagree": 0, "too_close_to_tell": 1}, "mean_difference": -0.14, "mean_absolute_difference_as_percent_of_the_mean_size": 58.9, "mean_absolute_difference_in_changes_between_members_as_percent_of_their_mean_size": 25.3}, "optB88-vdW against rev-vdW-DF2": {"on_each_member's_sign": {"agree": 3, "disagree": 0, "too_close_to_tell": 1}, "on_each_pair's_order": {"agree": 5, "disagree": 0, "too_close_to_tell": 1}, "mean_difference": 0.115, "mean_absolute_difference_as_percent_of_the_mean_size": 48.4, "mean_absolute_difference_in_changes_between_members_as_percent_of_their_mean_size": 14.7}, "RPBE against rev-vdW-DF2": {"on_each_member's_sign": {"agree": 2, "disagree": 0, "too_close_to_tell": 2}, "on_each_pair's_order": {"agree": 5, "disagree": 0, "too_close_to_tell": 1}, "mean_difference": 0.265, "mean_absolute_difference_as_percent_of_the_mean_size": 111.6, "mean_absolute_difference_in_changes_between_members_as_percent_of_their_mean_size": 18.8}}}]}